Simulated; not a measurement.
{"formula": "Ce(SH)2Br", "space_group": "P2_1/m", "property": "magnetic ground state among collinear orders", "method": {"name": "r²SCAN", "program": "dft", "known_error": "On compounds of Ce, Yb and the actinides in our tests, it told rightly whether a magnet has a net moment or is an antiferromagnet in 29 of 41, and gave moments to 30 of 43 that have no magnetic order. Its competing phases and elements may have used any of our builds. Put on one zero, their energies agreed within 0.13 meV per atom in nine of ten, but about one magnetic run in fifty ended in another state."}, "notes": ["The moments are spins alone, and a site's is that within a sphere whose radius is about 0.4 of its atom's shortest bond.", "r²SCAN leaves the 4f electron of trivalent Ce at the Fermi level, which can make an insulator a metal. A partly filled 4f shell has several states in r²SCAN, and a calculation can end in one that is up to 0.1 eV per atom above the lowest.", "The moment on Ce is the spin alone, without the orbital moment, which opposes the spin and is usually larger."], "caution": "Some of these results are doubtful; see the notes after them.", "structure": {"cell": {"a": 7.771, "b": 4.452, "c": 7.951, "beta": 118.32}, "sites": [["Ce", "2e", 0.1676, 0.25, 0.3329], ["H", "2e", 0.2601, 0.25, 0.8439], ["H", "2e", 0.6201, 0.25, 0.2582], ["S", "2e", 0.0956, 0.25, 0.6757], ["S", "2e", 0.5931, 0.25, 0.4127], ["Br", "2e", 0.7877, 0.25, 0.9222]], "relaxed_in": "r²SCAN", "starting_structure": "a calculated one, made by putting other elements into a structure from the Materials Project or the Crystallography Open Database and relaxing it with the learned potential PET-OMat"}, "values": {"magnetic_order": "antiferromagnetic", "kind_of_order_is_decided_in_this_method": false, "net_moment_μB_per_formula_unit": 0.0, "site_moments_μB": {"Ce": [1.0, -1.0]}, "list_of_orders": [{"order": "the ground state's order (spins opposed in all of the Ce–Ce pairs at 4.44 Å, half at 5.04 Å, half at 5.06 Å and half at 5.16 Å)", "energy_meV_per_magnetic_atom": -31}, {"order": "spins opposed in none of the Ce–Ce pairs at 4.44 Å, none at 5.04 Å, none at 5.06 Å and all at 5.16 Å", "energy_meV_per_magnetic_atom": -0.4}, {"order": "spins opposed in none of the Ce–Ce pairs at 4.44 Å, none at 5.04 Å, all at 5.06 Å and none at 5.16 Å", "energy_meV_per_magnetic_atom": -0.2}, {"order": "parallel spins", "energy_meV_per_magnetic_atom": 0}]}, "ground_state": {"method": "r²SCAN", "program": "dft", "energy_above_hull_meV_per_atom": 0}, "notes_on_the_results": {"notes": ["By their coarse meshes of k-points, the list's energies can be several meV off.", "The magnetic order is undecided, since the states that were compared may fill their orbitals differently. The values are for the one that ends lowest. Spins are opposed in all of the Ce–Ce pairs at 4.45 Å and in half at 5.04 Å. The spins form alternating (012) layers, 2.8 Å apart.", "This is the lowest state found from ten collinear starts. The list's distances and energies, per Ce, are from rougher runs with fewer k-points, on the structure relaxed from parallel spins. With the two compared states relaxed and with the full k-points, this state lies 32 meV per Ce below parallel spins. The list leaves out further states, from +0.1 up.", "In our runs on such 4f spins, the parallel order and the best opposed one mostly lie within a few meV, so a difference this large probably comes from another filling of the 4f orbitals. So the order is in doubt.", "In its magnetic order, a distortion shifts atoms by up to 0.01 Å, which is averaged out in the structure that is given.", "Beside the open 4f shell of trivalent Ce, the gap in r²SCAN usually opens at the 4f levels, and one of this size was typically a third of HSE06's in our tests."]}}